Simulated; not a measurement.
{"formula": "C15H6F4INO", "space_group": "P2_1", "property": "relaxed structure and formation energy", "method": {"name": "r²SCAN+rVV10", "program": "dft", "known_error": "On molecular and organic crystals with hydrogen in our tests, none with a Hubbard U, it put 14 formation energies 0.1 eV per atom below their measured enthalpies, and made volumes 5% too small, on average. Its competing phases and elements may have used any of our builds. Put on one zero, their energies agreed within 0.13 meV per atom in nine of ten, but about one magnetic run in fifty ended in another state."}, "notes": ["The values with spin–orbit coupling rest on a further run, with no atom moved. All the others leave it out.", "The hull is built from a list of measured and predicted phases of these elements, in the same method. Most of those were relaxed by a learned potential and then loosely by DFT, which in a few left the potential's cell as it was.", "The formation energy leaves out zero-point energy, which matters with so much hydrogen.", "The cohesive energy is relative to free atoms, and not to free molecules.", "An organic compound can lie far above the hull and still keep, since its bonds change only over high barriers.", "The groups are judged by their atoms' distances, and leave out bonds to metals.", "A label such as C1 counts that element's sites, in the structure's order.", "The formation energy is relative to graphite, H₂ molecules, O₂ molecules, N₂ molecules, solid I₂ and F₂ molecules.", "Our list of phases has no other structure of this formula, so none was compared.", "In a crystal of molecules, the gap in r²SCAN+rVV10 was typically 35 to 45% narrower than by G₀W₀ in our tests."], "values": {"formation_energy_eV_per_atom": -0.272, "energy_above_hull_meV_per_atom": 356, "cohesive_energy_eV_per_atom": 5.35, "band_gap_eV": 3.05, "gap_is_direct": true, "least_direct_gap_eV": 3.05, "density_g_per_cm3": 2.18, "volume_Å3_per_atom": 11.42, "magnetic_order": "none", "formation_energy_with_spin_orbit_eV_per_atom": -0.272, "band_gap_with_spin_orbit_eV": 3.02, "least_direct_gap_with_spin_orbit_eV": 3.02, "covalent_groups_of_non_metals_per_formula_unit": {"C15H6F4INO": 1}, "dimensions_of_bonding": 0, "is_polar": true, "nearest_neighbours_Å": {"C–H": 1.08, "C–N": 1.31, "C–F": 1.33, "C–O": 1.34, "C–C": 1.37, "C–I": 2.1}, "neighbours": {"C1, C2, C4, C7, C11 and C13": "1 H at 1.08 to 1.09 Å and 2 C at 1.37 to 1.41 Å (C–C–C 119 to 121°)", "C3 and C9": "1 N at 1.31 Å, 1 F at 1.33 Å and 1 C at 1.38 Å", "C5 and C10": "3 C at 1.41 to 1.43 Å", "C6 and C14": "1 F at 1.33 Å and 2 C at 1.38 to 1.40 Å", "C8": "2 C at 1.38 and 1.42 Å (119° apart) and 1 I at 2.10 Å", "C12 and C15": "1 O at 1.34 to 1.40 Å and 2 C at 1.38 to 1.40 Å", "H1, H2, H3, H4, H5 and H6": "1 C at 1.08 to 1.09 Å", "O": "2 C at 1.34 and 1.40 Å (120° apart)", "N": "2 C at 1.31 Å (117° apart)", "I": "1 C at 2.10 Å", "F1, F2, F3 and F4": "1 C at 1.33 Å"}, "lowest_mixture_of_other_formulas": [{"formula": "C", "share_of_atoms": 0.513}, {"formula": "NH4(HF)3F", "space_group": "R3c", "share_of_atoms": 0.367, "formation_energy_eV_per_atom": -1.365, "structure_is_from": "the Materials Project"}, {"formula": "CO2", "space_group": "Pa-3", "share_of_atoms": 0.054, "formation_energy_eV_per_atom": -1.384, "structure_is_from": "the Materials Project"}, {"formula": "I2", "share_of_atoms": 0.036}, {"formula": "CF4", "space_group": "C2/c", "share_of_atoms": 0.025, "formation_energy_eV_per_atom": -2.036, "structure_is_from": "the Materials Project"}, {"formula": "N2", "space_group": "P4_2/mnm", "share_of_atoms": 0.005, "formation_energy_eV_per_atom": -0.047, "structure_is_from": "the Materials Project"}], "energy_above_that_mixture_meV_per_atom": 356}, "structure": {"cell": {"a": 4.539, "b": 10.95, "c": 12.872, "beta": 90.36}, "sites": [["C", "2a", 0.0108, 0, 0.4791], ["C", "2a", 0.0129, 0.5955, 0.3517], ["C", "2a", 0.0689, 0.819, 0.963], ["C", "2a", 0.1055, 0.008, 0.5804], ["C", "2a", 0.205, 0.5809, 0.5604], ["C", "2a", 0.2219, 0.7912, 0.8735], ["C", "2a", 0.2244, 0.6749, 0.3871], ["C", "2a", 0.3091, 0.5792, 0.6649], ["C", "2a", 0.3257, 0.6852, 0.059], ["C", "2a", 0.323, 0.671, 0.4914], ["C", "2a", 0.3736, 0.253, 0.3705], ["C", "2a", 0.4389, 0.7009, 0.8781], ["C", "2a", 0.4626, 0.254, 0.4722], ["C", "2a", 0.4897, 0.6473, 0.975], ["C", "2a", 0.4935, 0.1667, 0.3023], ["H", "2a", 0.0647, 0.1002, 0.728], ["H", "2a", 0.1058, 0.9323, 0.4278], ["H", "2a", 0.276, 0.9467, 0.6079], ["H", "2a", 0.2131, 0.3176, 0.341], ["H", "2a", 0.3202, 0.7425, 0.3358], ["H", "2a", 0.3702, 0.3198, 0.5259], ["O", "2a", 0.3842, 0.168, 0.2004], ["N", "2a", 0.1174, 0.7683, 0.0538], ["I", "2a", 0.1721, 0.443, 0.7689], ["F", "2a", 0.1421, 0.4036, 0.0426], ["F", "2a", 0.166, 0.852, 0.7858], ["F", "2a", 0.306, 0.0609, 0.0148], ["F", "2a", 0.3777, 0.6341, 0.151]], "relaxed_in": "r²SCAN+rVV10", "before_relaxation": {"source": "a measured one from the Crystallography Open Database", "space_group": "P2_1", "cell": {"a": 4.668, "b": 11.018, "c": 13.017, "beta": 90.86}, "sites": [["C", "2a", 0.0017, 0, 0.4747], ["C", "2a", 0.0258, 0.5937, 0.3575], ["C", "2a", 0.0754, 0.8209, 0.9594], ["C", "2a", 0.0921, 0.0076, 0.5757], ["C", "2a", 0.2108, 0.5805, 0.5642], ["C", "2a", 0.2267, 0.7916, 0.8727], ["C", "2a", 0.2315, 0.6725, 0.3927], ["C", "2a", 0.3093, 0.5782, 0.6689], ["C", "2a", 0.3178, 0.6892, 0.0581], ["C", "2a", 0.3287, 0.6682, 0.4971], ["C", "2a", 0.3757, 0.2497, 0.3653], ["C", "2a", 0.4342, 0.7014, 0.88], ["C", "2a", 0.4617, 0.2505, 0.466], ["C", "2a", 0.4811, 0.6493, 0.9768], ["C", "2a", 0.496, 0.1639, 0.2985], ["H", "2a", 0.0373, 0.0973, 0.7121], ["H", "2a", 0.0821, 0.9405, 0.4308], ["H", "2a", 0.2364, 0.9538, 0.6006], ["H", "2a", 0.237, 0.3061, 0.3407], ["H", "2a", 0.3104, 0.7306, 0.3472], ["H", "2a", 0.3793, 0.3072, 0.5119], ["O", "2a", 0.3905, 0.1657, 0.1962], ["N", "2a", 0.1164, 0.7724, 0.0504], ["I", "2a", 0.1697, 0.445, 0.7714], ["F", "2a", 0.13, 0.4051, 0.0484], ["F", "2a", 0.1754, 0.8497, 0.7845], ["F", "2a", 0.3224, 0.0638, 0.0104], ["F", "2a", 0.3655, 0.6406, 0.1499]]}}, "measured": ["Measured at 120 K: a = 4.668 Å, b = 11.018 Å, c = 13.017 Å and β = 90.86° (Brittain and Cobb, The Journal of organic chemistry, 2020; COD 4038405). The relaxed volume is 4.4% smaller. In the measured cell, the relaxed fractional coordinates put every atom but H within 0.11 Å of its measured place, and every H within 0.25 Å. A measured place of H is often rough, above all where it was found with X-rays, which hardly see H and put it too near the atom that it is bonded to."], "notes_on_the_results": {"notes": ["DFT reaches this structure both by itself and after a learned potential has taken the relaxation's first steps. No distortion of lower symmetry was looked for, except any that an order of spins or orbitals brings, so the crystal may be unstable against one.", "The strongest bonds, judged by their lengths, form separate C₁₅H₆ONIF₄ groups, and the shortest contact between those is H–F at 2.39 Å. Between atoms other than H it is F–F at 2.76 Å.", "No moments survive from a start with parallel spins.", "The band gap is direct, at Γ."]}, "run_times": {"relaxation_and_ground_state": ["The learned potential PET-MAD, first guess at the structure, which DFT may not use (56 atoms): 28 s on 4 vCPUs (Intel Xeon).", "r²SCAN+rVV10 single point, 3 runs (56 atoms): from 12 s (16 k-points, spin-polarised) to 23 s (12 k-points) on 16 vCPUs, summing to 51 s.", "r²SCAN+rVV10 relaxation, 5 runs (56 atoms): from 12 s (12 k-points, 5 steps) to 1.7 min (12 k-points, 13 steps) on 16 vCPUs, summing to 2.8 min.", "r²SCAN+rVV10 single point with band energies, 2 runs (56 atoms, 16 k-points): 15 s (bands at 25 k-points) and 20 s (bands at 55 k-points) on 16 vCPUs (AMD EPYC).", "r²SCAN+rVV10+SOC single point with band energies (56 atoms, 12 k-points, bands at 12 k-points): 28 s on 16 vCPUs (AMD EPYC).", "Together these used 78 vCPU-minutes."]}}